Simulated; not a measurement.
{"formula": "YSc2HfP4", "space_group": "P2/m", "property": "electric field gradients and quadrupole couplings", "method": {"name": "r²SCAN", "program": "dft", "known_error": "In our tests on 74 crystals, 83 quadrupole couplings of various elements lay typically 10% from the measured ones, and within 25% four times in five, though small ones can be far off."}, "notes": ["The gradients are for atoms at rest. Vzz is the tensor's principal value of largest size. A coupling is the size of eQVzz/h, for the isotope's tabulated quadrupole moment Q (Stone, IAEA, INDC(NDS)-0833, 2021). A site's number counts its element's sites in the structure's order.", "Spin–orbit coupling is left out, which can move the gradients at and beside Hf. In our tests it moved some heavy elements' by next to nothing, and Bi's in Bi₂Se₃ by over half."], "caution": "Some of these results are doubtful; see the notes after them.", "values": {"sites": {"Y": {"Vzz_1e21_V_per_m2": 0.59, "asymmetry": 0.04}, "Sc1": {"Vzz_1e21_V_per_m2": -0.32, "asymmetry": 0.88, "Vzz_axis": "towards a neighbouring P", "isotope": "45Sc", "quadrupole_coupling_size_MHz": 1.72, "highest_NQR_line_MHz": 0.338}, "Sc2": {"Vzz_1e21_V_per_m2": 0.39, "asymmetry": 0.52, "Vzz_axis": "at 26° to its shortest bond (to P)", "isotope": "45Sc", "quadrupole_coupling_size_MHz": 2.08, "highest_NQR_line_MHz": 0.434}, "Hf": {"Vzz_1e21_V_per_m2": -2.83, "asymmetry": 0.77, "isotope": "177Hf", "quadrupole_coupling_size_MHz": 230, "highest_NQR_line_MHz": 46.2}, "P1": {"Vzz_1e21_V_per_m2": -1.28, "asymmetry": 0.09}, "P2": {"Vzz_1e21_V_per_m2": 1.23, "asymmetry": 0.06}}}, "structure": {"cell": {"a": 6.567, "b": 3.801, "c": 6.601, "beta": 109.36}, "sites": [["Y", "1a", 0, 0, 0], ["Sc", "1e", 0.5, 0.5, 0], ["Sc", "1g", 0.5, 0, 0.5], ["Hf", "1f", 0, 0.5, 0.5], ["P", "2m", 0.2517, 0, 0.7411], ["P", "2n", 0.2585, 0.5, 0.2628]], "relaxed_in": "r²SCAN", "starting_structure": "a calculated one from the Alexandria database"}, "ground_state": {"method": "r²SCAN", "program": "dft", "energy_above_hull_meV_per_atom": 26, "magnetic_order": "none"}, "notes_on_the_results": {"notes": ["At Y, Hf, P1 and P2, a coarser mesh of k-points may change the gradient by up to a quarter, or by 0.04 × 10²¹ V/m² where it is small.", "Where the asymmetry is near 1, Vzz's sign and axis say little."]}, "run_times": {"this_property": ["r²SCAN single point with electric field gradients, 2 runs (8 atoms): 25 s (2,574 k-points) and 31 s (1,170 k-points) on 16 vCPUs."]}}